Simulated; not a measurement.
{"formula": "MgIn2Te4", "space_group": "R-3m", "property": "lattice thermal conductivity", "of": {"temperature_K": 600}, "method": {"name": "the phonons' Boltzmann equation with three-phonon, four-phonon and isotope scattering, and wave-like tunnelling between branches, on forces from r²SCAN+rVV10", "program": "The DFT code, phono3py 4.13 and FourPhonon 1.3, with our own scripts for the force constants", "known_error": "In our tests near 300 K, some in PBEsol, crystals that were too anharmonic for this method or had imaginary modes came out at 0.3 to 4 times the measured value."}, "notes": ["The crystal is taken as perfectly ordered, and any mixing of its elements on one kind of site, as in a solid solution, would usually lower the conductivity, and greatly if their masses differ widely.", "An element's sites are numbered in the order in which the structure lists them.", "Wavevectors q are in the reciprocal axes of the conventional cell.", "The values leave out spin–orbit coupling.", "The remaining notes are on the crystal's structure and ground state.", "Without spin–orbit coupling, a narrow gap in r²SCAN+rVV10 of a compound of Sb, Te, Hg or Tl can be too wide as well as too narrow.", "With spin–orbit coupling a gap in r²SCAN+rVV10 is usually too narrow, so it needn't be nearer the real one than the gap without."], "caution": "Some of these results are doubtful; see the notes after them.", "structure": {"cell": {"a": 4.381, "c": 43.156}, "sites": [["Mg", "3a", 0, 0, 0], ["In", "6c", 0, 0, 0.2365], ["Te", "6c", 0, 0, 0.1275], ["Te", "6c", 0, 0, 0.2993]], "relaxed_in": "r²SCAN+rVV10", "starting_structure": "a guess, made by putting other elements into a known structure and scaling its cell"}, "values": {"conductivity_W_per_m_K": null}, "ground_state": {"method": "r²SCAN+rVV10", "program": "dft", "energy_above_hull_meV_per_atom": 11, "magnetic_order": "none"}, "notes_on_the_results": {"notes": ["The conductivity isn't settled, since in displacements as large as thermal motion's at 600 K the cubic forces are 30.0% of the harmonic ones, and we trust force constants of the lattice at rest only up to 30%. The fitted force constants give no imaginary phonon.", "Its phonons' widths are on average 8.5% of their frequencies, where we trust this perturbation theory only up to 8%. The solution itself came to 1.56 W/(m K), as a mean over directions. That and the figures below may be far off, and count as no values. In our tests, crystals that were too anharmonic mostly came out at 0.4 to 0.9 times their measured conductivities, but CuI at 4 times. The force constants were fitted to the forces in 114 randomly displaced supercells, with Born charges found by perturbation theory with r²SCAN.", "By direction, the solution came to 2.07 W/(m K) in the plane of a and b, and 0.53 along c. Across weak bonds the value is the least sure: in three layered crystals, other random supercells moved it by 11 to 24%, and the ratio of the best direction to the worst by up to 37%.", "The heat capacity is 1.20 MJ/(m³ K). In displacements as large as classical thermal motion's, the cubic forces are 30% of the harmonic ones. The strongest bonds set that figure, which says little of a loosely held atom. Over all the modes, most of which carry little heat, the phonons' widths are on average 8.5% of their frequencies. Four-phonon collisions make 26% of the scattering of those that carry the heat.", "Half of the heat is carried by phonons below 34 cm⁻¹, and nine tenths below 60, in a spectrum that reaches 249. Half is carried by free paths of over 17 nm, in modes that hold 2.7% of the heat capacity. Half is carried by phonons that are faster than 1.5 km/s, and half by those that live longer than 10 ps. These medians follow whichever modes still carry the heat, so more scattering can raise them. Those figures are of the mean over directions. In the worst one, half of the heat is carried by modes that hold 0.12% of the heat capacity, and the carriers' velocities have a median component that way of 1.2 km/s, and their lifetimes a median of 34 ps. In the best, those are 2.0%, 1.2 km/s and 9.8 ps.", "By frequency, in steps of 10 cm⁻¹ from zero, the shares of the heat are 6, 12, 23, 21, 18, 9, 5 and 2%, with 4% above 80. By branch, counted from the lowest at each wavevector, the first 6 carry 19, 20, 16, 11, 9 and 10%, and the other 15 together 15%.", "These are the 8 modes with the largest shares of the heat on this mesh of 1,521 wavevectors, each with its number of equivalent wavevectors, its frequency, speed and lifetime, and their joint share: branch 3 at q = (1/13, 0, 0), ×6, 22 cm⁻¹, 3.1 km/s, 20 ps, 2.1%; branch 3 at q = (1/13, 0, 1/3), ×6, 22 cm⁻¹, 3.0 km/s, 23 ps, 1.9%; branch 3 at q = (0, 1/13, 1/3), ×6, 23 cm⁻¹, 3.0 km/s, 19 ps, 1.6%; branch 1 at q = (1/13, 0, 0), ×6, 8 cm⁻¹, 1.4 km/s, 59 ps, 1.4%; branch 2 at q = (1/13, 0, 0), ×6, 11 cm⁻¹, 1.6 km/s, 50 ps, 1.4%; branch 1 at q = (0, 1/13, 1/3), ×6, 10 cm⁻¹, 1.6 km/s, 53 ps, 1.2%; branch 3 at q = (0, 0, 1/3), ×2, 7 cm⁻¹, 2.7 km/s, 160 ps, 1.1%; branch 4 at q = (1/13, 0, 2/3), ×6, 23 cm⁻¹, 2.8 km/s, 20 ps, 1.1%. The modes nearest Γ also stand for the longer waves that the mesh misses, so their shares, and those of the lowest frequencies, depend on the mesh. The four-phonon rates are sampled at random, so the lifetime and share of a mode that is scattered mostly that way can be far off.", "It would be 43% higher without four-phonon scattering, the same with one isotope of each element, and 8% lower by relaxation times, which treat every collision as resisting the flow. Tunnelling between modes gives 6% of it, or 0.09 W/(m K), which is left out of the shares of the heat above. Our own correction for the longest sound waves, which phono3py's mesh samples poorly, gives 5% of the conductivity. In grains of 100 nm, whose walls scatter every phonon, it is 1.24 W/(m K), or 79% as much. That includes 0.09 W/(m K) of tunnelling, which was calculated again with the walls' scattering added to the modes' widths. Of the heat in those grains, tunnelling aside, half is carried below 38 cm⁻¹ and nine tenths below 63, and the lowest three branches carry 50%. With tunnelling, the conductivity within such a grain is 1.68 W/(m K) along a, 1.68 along b and 0.35 along c. Tunnelling isn't calculated again for the mean values without four-phonon scattering and with one isotope of each element, but is held at 0.09 W/(m K).", "By the fitted force constants, the lowest optical mode at Γ is 23 cm⁻¹, moving the atoms mostly perpendicular to c, with 74% of its kinetic energy on Te (56% on Te2 and 18% on Te1) and 19% on In; and the lowest mode of the waves that double the cell, at q = (0, 0, 3/2), is 13 cm⁻¹, moving the atoms mostly perpendicular to c, with 75% of its kinetic energy on Te (55% on Te2 and 21% on Te1) and 19% on In. Under 40 cm⁻¹ the fit can be off by tens of cm⁻¹, and can hide a weak instability. A mode can be low because its atoms are heavy, so these shares needn't show which atom is held most loosely.", "At 600 K its phonons are strongly damped. Heat then also shifts their frequencies, which is left out, and can change the value by a third or more.", "A separate calculation of its harmonic spectrum, by frozen waves, found no imaginary mode at its own wavevectors.", "The remaining notes are on the crystal's structure and ground state.", "The crystal lies 11 meV per atom above another structure of this formula, one from the Materials Project in space group I-4."]}, "run_times": {"this_property": ["Drawing of randomly displaced supercells: 1 s on 4 vCPUs (AMD EPYC).", "r²SCAN+rVV10 single point, 102 runs: from 6 s (21 atoms, 16 k-points) to 41 s (35 atoms, 12 k-points) on 16 vCPUs, summing to 27 min.", "r²SCAN+rVV10 single point, 16 runs (35 atoms, 4 k-points): 30 to 37 s each on 4 vCPUs (Intel Xeon), summing to 9.1 min.", "r²SCAN DFPT permittivity and Born charges with their ground state (7 atoms, 196 k-points, further k-points of its own for the field's response): 54 s on 16 vCPUs (Intel Xeon).", "phono3py and FourPhonon, phonon Boltzmann transport with three-phonon scattering and randomly sampled four-phonon processes, after a fit of force constants to given forces (7 atoms, 1,521 three-phonon q-points): 3.5 min on 16 vCPUs (AMD EPYC).", "Together these used 9.0 vCPU-hours."]}}